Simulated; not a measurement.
{"formula": "Ti3In", "space_group": "Pm-3m", "property": "optical response and colour of a metal", "method": {"name": "r²SCAN", "program": "dft", "known_error": "In our tests on 21 metals, its reflectance near 633 nm missed the measured one by 4 percentage points in the median, but by 19 to 28 in copper, TiN and AuAl₂, and in an earlier test by 38 in VN."}, "notes": ["The spectrum is that of independent particles, without local fields or spin–orbit coupling. The free electrons' damping isn't calculated, but taken as 0.1 eV. The transitions between bands are smeared by 0.1 eV, and their lifetimes, which would smooth peaks and dips, are left out.", "A reflectance is a flat surface's at normal incidence, and the colour is that of its mirror reflection in daylight. They and ε are means over polarisations. The film is free-standing and has that mean ε, and the sunlight is AM1.5G. The sphere is far smaller than the wavelength, and a value for a range is a mean over photon energy. The dip is the lowest clear local minimum from 390 to 750 nm, and its place is only rough.", "These are the figures of the magnetic order that is given, and can change much with that order. The plasma energy and colour can be far off if the moments are false.", "The lowest plasmon is taken as the first energy at which ε₁ rises through zero with an ε₂ under 2, or under 5 if that zero is sharp. The strongest peak of energy loss can lie far higher. Over 8 eV ε₁ often grazes zero, so the plasmon can be many eV wide, and another zero could have counted. Its energy hasn't been tested against measurement.", "The remaining notes are on the crystal's structure and ground state.", "r²SCAN can give a metal moments that are too large, or that the real one lacks, and can choose the wrong order."], "structure": {"cell": {"a": 4.213}, "sites": [["Ti", "3c", 0, 0.5, 0.5], ["In", "1a", 0, 0, 0]], "relaxed_in": "r²SCAN", "starting_structure": "a calculated one from the Open Quantum Materials Database"}, "values": {"unscreened_plasma_energy_of_free_electrons_eV": 3.02, "lowest_plasmon_eV": 14.77, "interband_onset_eV": null, "reflectance_percent": {"450 nm": 50, "550 nm": 55, "633 nm": 63, "650 nm": 63}, "permittivity_at_633_nm": {"ε1": -6.8, "ε2": 25}, "dip_in_reflectance": {"wavelength_nm": 490, "reflectance_percent": 46}, "interband_ε2": {"0.5 eV": 14, "0.75 eV": 29, "1 eV": 32, "1.25 eV": 30, "1.5 eV": 32, "2 eV": 24, "3 eV": 14, "5 eV": 6.1}, "plasmonic_quality_−ε1/ε2_at_633_nm": 0.27, "colour_CIELAB": {"L*": 79, "a*": 6, "b*": 7, "C*": 9}, "sunlight_absorbed_by_an_opaque_piece_percent": 44, "daylight_through_a_10_nm_film_percent": 26, "absorption_of_a_small_sphere_in_water_um2_per_um3": {"400 to 700 nm": 16, "700 to 1350 nm": 3.5}, "mean_interband_ε2_from_800_to_2500_nm": 29}, "ground_state": {"method": "r²SCAN", "program": "dft", "energy_above_hull_meV_per_atom": 0, "magnetic_order": "ferromagnetic"}, "notes_on_the_results": {"notes": ["The mean ε₁ first rises through zero at 0.45 eV, but with an ε₂ of 21 that is too damped to count as a plasmon. The lowest zero that is sharp, or has little loss, is the plasmon at 14.77 eV.", "Up to 8 eV, the mean ε₂ of the transitions between bands has local peaks of 38 at 1.6 eV and 7.6 at 6.2 eV. It is already over 1 at 0.3 eV, the lowest energy that is looked at, so no onset is given. A clear window, in which it stays under 1 just above the plasmon, is looked for only where the plasmon lies under 5 eV.", "Between 0.5 and 5 eV, a small sphere of it in water absorbs with its most prominent peak at 4.56 eV, where its cross-section for each volume is 82 μm² per μm³ and ε is −1.6 + 5.3i. The sphere's plasmon needs ε₁ near −3.5 and a small ε₂."]}, "run_times": {"this_property": ["r²SCAN single point with independent-particle optics (4 atoms, 3,456 k-points, 66 bands, k·p interpolation between the k-points, spin-polarised): 77 s on 4 vCPUs (AMD EPYC)."]}}